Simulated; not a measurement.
{"formula": "Pb2CdTeO6", "space_group": "C2/c", "property": "phonon spectrum", "method": {"name": "harmonic phonons by finite displacements in r²SCAN", "program": "The DFT code for the forces and phonopy 4.13 for the interpolation, with our own scripts for the force constants and sums", "known_error": "In our tests of r²SCAN on insulators without moments, the highest optical frequency at Γ, without any longitudinal shift, was typically 1.3% from the measured one (91 crystals) and the entropy at 298 K 1.2% (62), with nine in ten within about 6 and 4%, but one soft polar mode was 30% too low."}, "notes": ["The force constants are from frozen waves at 6 distinct wavevectors, on a superlattice that is at least 11 Å across.", "The LO–TO splitting is from Born charges and ε∞ found by perturbation theory with r²SCAN.", "The sums over the modes are given whether or not the crystal survives to each temperature, and leave out anharmonicity and thermal expansion.", "An instability between the calculated wavevectors could be missed, as could a weak one to a uniform strain.", "The Debye temperature is that of a Debye spectrum with the same mean frequency, and can lie far from the usual one, which rests on the sound waves.", "The dispersion's lines are in the reciprocal axes of the conventional cell, and run from Γ up to the wave that doubles the primitive cell. A point with * is interpolated, which is least sure for the lowest branches, and can make a real mode imaginary. At ζ = 0 the longitudinal modes have their shift for that direction.", "Wavevectors q are in the reciprocal axes of the conventional cell.", "The vibrations are calculated without spin–orbit coupling, which can shift them with such heavy atoms.", "The remaining notes are on the crystal's structure and ground state.", "The gap of an oxide of Zn, Cd, In or tetravalent Sn in r²SCAN is often half the real one."], "values": {"has_imaginary_modes": false, "highest_frequency_cm-1": 697, "optical_frequencies_at_gamma_cm-1": [52, 53, 54, 56, 61, 64, 69, 70, 71, 81, 85, 94, 116, 120, 129, 134, 137, 140, 148, 158, 161, 164, 184, 187, 190, 208, 236, 245, 252, 272, 272, 299, 318, 329, 334, 340, 340, 349, 350, 361, 363, 366, 392, 437, 441, 520, 537, 558, 566, 569, 574, 605, 616, 622, 678, 692, 697], "frequencies_at_zone_boundary_cm-1": {"q = (0, 0, 1/2)": [31, 31, 34, 34, 61, 61, 63, 63, 68, 68, 73, 73, 82, 82, 113, 113, 118, 118, 135, 135, 145, 145, 150, 150, 188, 188, 207, 207, 221, 221, 251, 251, 272, 272, 306, 306, 330, 330, 342, 342, 353, 353, 365, 365, 417, 417, 443, 443, 537, 537, 546, 546, 582, 582, 616, 616, 677, 677, 695, 695], "q = (1, 0, 0)": [41, 48, 52, 54, 56, 56, 61, 63, 66, 70, 71, 90, 93, 94, 96, 107, 114, 118, 124, 128, 145, 158, 159, 172, 178, 186, 189, 200, 211, 219, 240, 244, 289, 291, 295, 304, 337, 342, 345, 348, 368, 370, 384, 389, 424, 435, 437, 439, 523, 564, 577, 580, 595, 598, 615, 622, 632, 675, 686, 690], "q = (1/2, 1/2, 0)": [43, 51, 53, 56, 56, 59, 61, 64, 67, 69, 78, 84, 99, 99, 112, 116, 123, 126, 134, 141, 144, 147, 150, 158, 158, 187, 192, 192, 200, 225, 240, 246, 280, 284, 308, 311, 346, 349, 356, 356, 358, 367, 382, 386, 418, 429, 448, 453, 541, 541, 578, 583, 593, 596, 596, 614, 655, 678, 686, 689], "q = (1/2, 1/2, 1/2)": [44, 51, 54, 55, 56, 59, 61, 64, 66, 70, 73, 92, 94, 98, 107, 112, 119, 120, 133, 134, 146, 149, 154, 159, 163, 188, 190, 192, 208, 229, 236, 245, 280, 283, 307, 314, 348, 349, 355, 359, 361, 363, 370, 384, 425, 436, 443, 450, 529, 562, 570, 574, 582, 602, 607, 628, 638, 684, 685, 689], "q = (1, 0, 1/2)": [51, 51, 54, 54, 58, 58, 59, 59, 67, 67, 81, 81, 90, 90, 104, 104, 120, 120, 129, 129, 147, 147, 169, 169, 181, 181, 188, 188, 209, 209, 252, 252, 289, 289, 300, 300, 339, 339, 354, 354, 365, 365, 387, 387, 425, 425, 441, 441, 540, 540, 585, 585, 598, 598, 613, 613, 656, 656, 688, 688]}, "dispersion_cm-1": {"(ζ, 0, 0)": {"ζ = 0": [0, 0, 0, 52, 53, 54, 57, 61, 64, 70, 71, 81, 81, 85, 105, 116, 120, 129, 134, 137, 140, 158, 161, 164, 184, 187, 190, 204, 208, 236, 246, 252, 272, 273, 299, 318, 329, 334, 340, 349, 350, 361, 363, 364, 392, 434, 437, 441, 520, 537, 558, 566, 569, 581, 616, 621, 663, 678, 692, 697], "ζ = 1/2*": [30, 32, 50, 52, 53, 55, 62, 66, 69, 74, 75, 80, 86, 94, 106, 114, 116, 123, 126, 135, 140, 150, 160, 164, 183, 190, 191, 198, 211, 220, 247, 250, 283, 283, 301, 305, 336, 337, 343, 345, 364, 364, 369, 387, 401, 433, 438, 442, 532, 546, 548, 577, 590, 591, 608, 618, 664, 667, 688, 695], "ζ = 1": [41, 48, 52, 54, 56, 56, 61, 63, 66, 70, 71, 90, 93, 94, 96, 107, 114, 118, 124, 128, 145, 158, 159, 172, 178, 186, 189, 200, 211, 219, 240, 244, 289, 291, 295, 304, 337, 342, 345, 348, 368, 370, 384, 389, 424, 435, 437, 439, 523, 564, 577, 580, 595, 598, 615, 622, 632, 675, 686, 690]}, "(0, ζ, 0)": {"ζ = 0": [0, 0, 0, 53, 53, 54, 56, 64, 69, 70, 71, 81, 83, 85, 94, 117, 120, 129, 134, 140, 148, 158, 161, 164, 175, 187, 190, 208, 215, 236, 245, 253, 272, 273, 306, 318, 334, 334, 340, 340, 350, 361, 363, 366, 392, 424, 441, 460, 520, 537, 558, 569, 570, 574, 605, 622, 658, 690, 692, 697], "ζ = 1/2*": [46, 46, 51, 54, 55, 57, 62, 63, 68, 74, 75, 88, 95, 101, 107, 115, 120, 132, 132, 140, 146, 155, 158, 161, 167, 173, 189, 191, 193, 228, 240, 248, 278, 286, 307, 316, 344, 345, 352, 356, 360, 370, 382, 390, 419, 426, 444, 455, 543, 556, 564, 575, 579, 600, 603, 631, 647, 678, 685, 690], "ζ = 1": [41, 48, 52, 54, 56, 56, 61, 63, 66, 70, 71, 90, 93, 94, 96, 107, 114, 118, 124, 128, 145, 158, 159, 172, 178, 186, 189, 200, 211, 219, 240, 244, 289, 291, 295, 304, 337, 342, 345, 348, 368, 370, 384, 389, 424, 435, 437, 439, 523, 564, 577, 580, 595, 598, 615, 622, 632, 675, 686, 690]}, "(0, 0, ζ)": {"ζ = 0": [0, 0, 0, 52, 53, 54, 59, 61, 64, 70, 71, 72, 81, 85, 113, 116, 120, 129, 134, 137, 140, 148, 158, 161, 184, 187, 190, 208, 218, 236, 245, 252, 272, 273, 299, 320, 329, 334, 340, 342, 349, 361, 363, 366, 392, 437, 441, 441, 520, 537, 558, 566, 569, 578, 614, 616, 678, 678, 692, 697], "ζ = 1/4*": [16, 18, 38, 44, 47, 58, 62, 64, 68, 68, 68, 73, 82, 85, 111, 116, 119, 128, 134, 135, 144, 146, 148, 158, 187, 190, 196, 211, 215, 230, 248, 252, 272, 272, 300, 315, 329, 332, 341, 343, 351, 357, 364, 367, 401, 430, 441, 443, 525, 539, 553, 553, 578, 580, 615, 616, 677, 678, 693, 696], "ζ = 1/2": [31, 31, 34, 34, 61, 61, 63, 63, 68, 68, 73, 73, 82, 82, 113, 113, 118, 118, 135, 135, 145, 145, 150, 150, 188, 188, 207, 207, 221, 221, 251, 251, 272, 272, 306, 306, 330, 330, 342, 342, 353, 353, 365, 365, 417, 417, 443, 443, 537, 537, 546, 546, 582, 582, 616, 616, 677, 677, 695, 695]}}, "density_of_states": {"bin_width_cm-1": 40, "percent_of_modes": [2, 17, 9, 10, 8, 4, 4, 5, 8, 6, 4, 3, 0, 4, 6, 4, 3, 4]}, "mean_frequency_cm-1": 284, "mean_frequency_by_element_cm-1": {"Pb": 75, "Cd": 127, "Te": 248, "O": 386}, "debye_temperature_of_the_mean_frequency_K": 545, "widest_gap_cm-1": 60, "branch_groups": [{"branches": 32, "range_cm-1": [0, 258], "kinetic_energy_percent": {"Pb": 37, "O": 33, "Cd": 18, "Te": 11}}, {"branches": 4, "range_cm-1": [272, 321], "kinetic_energy_percent": {"O": 90}}, {"branches": 12, "range_cm-1": [329, 460], "kinetic_energy_percent": {"O": 87, "Te": 12}}, {"branches": 12, "range_cm-1": [520, 697], "kinetic_energy_percent": {"O": 95}}], "zero_point_energy_meV_per_atom": 52.8, "vibrational_free_energy_meV_per_atom": {"50 K": 52, "100 K": 49, "200 K": 33, "298 K": 9, "600 K": -103, "1000 K": -309}, "vibrational_entropy_J_per_K_mol_atoms": {"50 K": 3.8, "100 K": 9.8, "200 K": 19.7, "298 K": 27.3, "600 K": 42.9, "1000 K": 55.2}, "isochoric_heat_capacity_J_per_K_mol_atoms": {"50 K": 6.1, "100 K": 11.3, "200 K": 17.5, "298 K": 20.6, "600 K": 23.6, "1000 K": 24.4}, "isochoric_specific_heat_at_298_K_J_per_g_K": 0.274, "mean_on_site_force_constant_N_per_m": {"Pb": 96, "Cd": 125, "Te": 656, "O": 171}, "rms_displacement_along_one_axis_at_298_K_Å": {"Pb": 0.101, "Cd": 0.088, "Te": 0.067, "O": 0.105}, "rms_displacement_along_one_axis_at_0_K_Å": {"Pb": 0.036, "Cd": 0.038, "Te": 0.029, "O": 0.062}, "rms_displacement_by_axis_at_298_K_Å": {"Pb": {"a": 0.106, "b": 0.099, "c": 0.099}, "Cd": {"a": 0.087, "b": 0.097, "c": 0.081}, "Te": {"a": 0.07, "b": 0.067, "c": 0.064}, "O": {"a": 0.109, "b": 0.104, "c": 0.104}}}, "structure": {"cell": {"a": 10.112, "b": 5.728, "c": 10.21, "beta": 107.28}, "sites": [["Pb", "8f", 0.1294, 0.2304, 0.6219], ["Cd", "4e", 0, 0.2552, 0.25], ["Te", "4c", 0.25, 0.25, 0], ["O", "8f", 0.0992, 0.1992, 0.0785], ["O", "8f", 0.1553, 0.05, 0.8493], ["O", "8f", 0.1642, 0.4733, 0.3998]], "relaxed_in": "r²SCAN", "starting_structure": "a calculated one from the Open Quantum Materials Database"}, "ground_state": {"method": "r²SCAN", "program": "dft", "energy_above_hull_meV_per_atom": 5, "magnetic_order": "none"}, "notes_on_the_results": {"notes": ["The optical frequencies at Γ are without the shift of the longitudinal modes, which takes none above the highest.", "The zone's boundary is listed only where a wave doubles the cell. The softest mode there has 60% of its kinetic energy on Pb, 15% on Te, 13% on Cd and 12% on O, and moves the atoms mostly along a."]}, "run_times": {"this_property": ["r²SCAN single point, 146 runs: from 11 s (20 atoms, 120 k-points) to 64 s (40 atoms, 60 k-points) on 16 vCPUs, summing to 94 min.", "r²SCAN DFPT permittivity and Born charges with their ground state (20 atoms, 64 k-points, further k-points of its own for the field's response): 16 s on 16 vCPUs (AMD EPYC).", "phonopy, phonon spectrum and thermal properties from given force constants (20 atoms): 10 s on 4 vCPUs (AMD EPYC).", "phonopy, phonon density of states from given force constants (20 atoms): 5 s on 4 vCPUs (AMD EPYC).", "phonopy, phonon dispersion from given force constants (20 atoms): 2 s on 4 vCPUs (AMD EPYC).", "Together these used 25 vCPU-hours."]}}